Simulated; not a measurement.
{"formula": "Mn3Fe2O8", "space_group": "C2/m", "property": "electric field gradients and quadrupole couplings", "method": {"name": "r²SCAN+U (U = 1.7 eV on Mn and 2.5 eV on Fe)", "program": "dft", "known_error": "In our tests on 74 crystals, none a known magnet or with a U, 83 quadrupole couplings lay typically 10% from the measured ones, but small ones can be far off, and in four salts with nearly degenerate d orbitals Fe's Mössbauer splittings were mostly 1.6 to 3 times too large."}, "notes": ["The gradients are for atoms at rest. Vzz is the tensor's principal value of largest size. A coupling is the size of eQVzz/h, for the isotope's tabulated quadrupole moment Q (Stone, IAEA, INDC(NDS)-0833, 2021). A site's number counts its element's sites in the structure's order.", "The gradients are those of the magnetic state, whose order, uneven filling of the orbitals or slight distortion can give a site a gradient or an asymmetry that the structure's symmetry forbids. Where it makes a site's atoms differ, the largest is given. An NQR line leaves out the hyperfine field of that order, which would split it.", "The remaining notes are on the crystal's structure and ground state.", "In our tests on oxides, the gap in r²SCAN with a U missed measured ones by 0.5 eV on average, and was about as often too wide as too narrow.", "r²SCAN+U can choose the wrong magnetic order, or give one to a crystal that really has none."], "caution": "The crystal's structure or ground state is in some doubt; see the notes after the results.", "values": {"sites": {"Mn1": {"Vzz_1e21_V_per_m2": -2.49, "asymmetry": 0.29, "Vzz_axis": "along c", "isotope": "55Mn", "quadrupole_coupling_size_MHz": 19.8, "highest_NQR_line_MHz": 5.85}, "Mn2": {"Vzz_1e21_V_per_m2": 1.79, "asymmetry": 0.46, "Vzz_axis": "at 49° to its shortest bond (to O)", "isotope": "55Mn", "quadrupole_coupling_size_MHz": 14.3, "highest_NQR_line_MHz": 4.13}, "Fe": {"Vzz_1e21_V_per_m2": 15.7, "asymmetry": 0.07}, "O1": {"Vzz_1e21_V_per_m2": -3.26, "asymmetry": 0.07, "isotope": "17O", "quadrupole_coupling_size_MHz": 2.02, "highest_NQR_line_MHz": 0.605}, "O2": {"Vzz_1e21_V_per_m2": -8.26, "asymmetry": 0.1, "isotope": "17O", "quadrupole_coupling_size_MHz": 5.12, "highest_NQR_line_MHz": 1.53}, "O3": {"Vzz_1e21_V_per_m2": -5.81, "asymmetry": 0.24, "isotope": "17O", "quadrupole_coupling_size_MHz": 3.6, "highest_NQR_line_MHz": 1.07}}}, "structure": {"cell": {"a": 9.936, "b": 5.691, "c": 4.916, "beta": 102.58}, "sites": [["Mn", "2a", 0, 0, 0], ["Mn", "4h", 0, 0.2553, 0.5], ["Fe", "4i", 0.2888, 0, 0.8884], ["O", "4i", 0.0998, 0, 0.3739], ["O", "4i", 0.3958, 0, 0.5984], ["O", "8j", 0.1135, 0.2263, 0.8698]], "relaxed_in": "r²SCAN+U (U = 1.7 eV on Mn and 2.5 eV on Fe)", "starting_structure": "a calculated one from the Alexandria database"}, "ground_state": {"method": "r²SCAN+U", "program": "dft", "energy_above_hull_meV_per_atom": 73, "magnetic_order": "ferrimagnetic"}, "notes_on_the_results": {"notes": ["By Löwdin's projections, Mn1's d orbitals hold 4.99 electrons, and dxy + dx²−y² − (dxz + dyz)/2 − dz² is −0.01, with z along the axis of Vzz; Mn2's d orbitals hold 4.98 electrons, and dxy + dx²−y² − (dxz + dyz)/2 − dz² is +0.04, with z along the axis of Vzz. These counts move charge from anions to cations, so they compare only between sites with like neighbours, and to about 0.03 electron. A positive imbalance makes Vzz more positive, but uneven p orbitals, which aren't counted, often outweigh it.", "The remaining notes are on the crystal's structure and ground state.", "Another structure of this formula, one built by analogy with a form of Co₂Mn₃O₈, in space group Pmn2_1, lies 30 meV per atom below the crystal.", "The electrons with a U may settle in several states, and this is the lowest that a search found in this cell."]}, "run_times": {"this_property": ["r²SCAN+U single point with electric field gradients (13 atoms, 300 k-points, spin-polarised): 17 s on 16 vCPUs (AMD EPYC).", "r²SCAN+U single point (13 atoms, 300 k-points, spin-polarised): 23 s on 16 vCPUs (AMD EPYC).", "Together these used 11 vCPU-minutes."]}}